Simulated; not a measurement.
{"formula": "Ni2MnCl6", "space_group": "C2/m", "property": "Bader charges", "method": {"name": "r²SCAN+U+rVV10 (U = 2.4 eV on Ni and 1.7 eV on Mn), with Bader's analysis of the density", "program": "our DFT code", "known_error": "In our tests on over 100 crystals, our DFT code's and VASP's mean charges of an element differed by 0.01 e in the median, and by about 0.3 e at most, in perchlorates, where our DFT code's match a calculation with all the electrons."}, "notes": ["Sites are numbered by element in the order of the structure's list, and are given only where an element's atoms differ by 0.05 e or more.", "A Bader charge is not an oxidation state: in a salt it's usually smaller, and in an alloy it also counts how the atoms share the space.", "Our own script averages the atoms' charges, and gives any maximum of the density on a bond between two like atoms of a non-metal or metalloid to those atoms.", "The remaining notes are on the crystal's structure and ground state.", "In our tests on five chlorides and bromides, the gap in r²SCAN with a U was up to 1.5 eV too narrow.", "r²SCAN+U+rVV10 can choose the wrong magnetic order, or give one to a crystal that really has none."], "values": {"mean_charges_e": {"Ni": 1.17, "Mn": 1.44, "Cl": -0.63}, "charges_of_unlike_sites_e": {"Cl1": -0.63, "Cl2": -0.58, "Cl3": -0.68}, "mean_basin_volumes_Å3": {"Ni": 10.1, "Mn": 10.9, "Cl": 26.2}}, "structure": {"cell": {"a": 13.111, "b": 3.532, "c": 8.443, "beta": 105.43}, "sites": [["Ni", "4i", 0.3318, 0, 0.6627], ["Mn", "2a", 0, 0, 0], ["Cl", "4i", 0.0382, 0, 0.3105], ["Cl", "4i", 0.2982, 0, 0.3691], ["Cl", "4i", 0.3591, 0, 0.9576]], "relaxed_in": "r²SCAN+U+rVV10 (U = 2.4 eV on Ni and 1.7 eV on Mn)", "starting_structure": "a calculated one from the Alexandria database"}, "ground_state": {"method": "r²SCAN+U+rVV10", "program": "our DFT code", "energy_above_hull_meV_per_atom": 9, "magnetic_order": "antiferromagnetic"}, "run_times": {"this_property": ["Our DFT code, r²SCAN+U+rVV10 single point with Bader charges (18 atoms, 135 k-points, spin-polarised): 51 s on 16 vCPUs (Intel Xeon)."]}}